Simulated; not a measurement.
{"material": "amorphous SiO₂/largely crystalline HfO₂ with an oxide layer of 50% La and 50% Zr, at 3.6×10¹⁴ cations/cm²", "family": "thinner and thicker dipole layers between amorphous silica and largely crystalline hafnia", "design": {"dopant": "La", "codopant": "Zr", "share": 50, "cations": 4}, "added_cations_1e14_per_cm2": {"La": 1.81, "Zr": 1.81}, "method": "Learned potentials made this structure. NEP89 quenched the two films, and PET-MAD relaxed them, and then, with every mass set to 25 u, melted the middle of the stack at 5000 K, held it at 3200 K for 4.5 ps, cooled it to 1400 K in 9 ps and then to 100 K, and relaxed it. r²SCAN at 500 eV (PAW, Γ point, dipole correction) then relaxed it for up to 12 steps, towards 0.12 eV/Å. Atoms tagged 0 stayed where the potentials put them, and those tagged 2 moved as one body. The undoped stacks' and crystalline oxides' values were calculated beforehand in the DFT code, with the same PAW files. A threshold shift is the vacuum step of a blank, which is the same stack with a layer of HfO₂, less this stack's. The blank's layer has as many cations as this one. What HSE06 adds to the blank is taken from a blank with eight. No cell was tested for whether bonds still join the silica to the hafnia.", "check_against_measurements": "At this dose the method failed its check. With La, Al and Y, mean shifts from the blank were 0.165 V off, where predicting no shift gives 0.166, though the three came out in the measured order. From the stack with no layer, which wasn't the check's zero, they were 0.05 V off. The measured values were interpolated or scaled from other doses, and the other elements and quantities are unchecked at this one. Measured with La alone, in other stacks: −55 mV for each 10¹⁴/cm² (Suarez-Segovia et al., IEEE Electron Device Letters), and −0.35 V from a cap of unknown dose (Sato et al., VLSI Symposium 2008). No measured shift was compared for Zr.", "limits": "There is no silicon channel, gate metal or fixed charge, and the layer was put at the interface by hand. The potentials have no explicit long-range electrostatics. PET-MAD's energies favour large dipoles more than r²SCAN's do, so it probably exaggerates differences between layers. The slab's free faces can set its gap. The melt's height is fixed by an assumed volume for each oxide, which the added thickness mostly repeats.", "note": "This is one small glass. Its step scatters from glass to glass by 0.6 to 1.2 V, depending on the layer, so only the mean of many is a prediction. A state's shares are as the DFT code divides it among the atoms, and another division would give other shares.", "zero_of_the_shifts": "The blank only adds HfO₂ to HfO₂, which should shift nothing, yet its vacuum step lies 0.21 ± 0.05 V from that of the stack with no layer, for an unknown cause. So the zero of these shifts is unsure by about that much, and those from the blank were mostly more negative than the measured ones.", "threshold_shift_of_all_cells_V": {"mean": -0.257, "standard_error": 0.071, "cells": 127, "mean_from_the_stack_with_no_layer": -0.046}, "r2SCAN": {"vacuum_step_hafnia_less_silica_eV": -1.869, "slab_gap_eV": 4.305, "highest_filled_state_shares": {"O": 0.92, "Si": 0.02, "Hf": 0.01, "Zr": 0.0, "La": 0.05}, "lowest_empty_state_shares": {"O": 0.39, "Si": 0.0, "Hf": 0.6, "Zr": 0.0, "La": 0.01}, "threshold_shift_V": 0.495, "largest_force_left_eV_per_angstrom": 0.12, "dopants": {"La": {"effective_coordination_number": 4.47, "oxygen_bond_angstrom": 2.41, "share_of_its_oxygens_on_Si": 0.7, "share_of_its_oxygens_on_Hf": 0.4}, "Zr": {"effective_coordination_number": 4.67, "oxygen_bond_angstrom": 2.052, "share_of_its_oxygens_on_Si": 0.64, "share_of_its_oxygens_on_Hf": 0.64}}, "Si_O_Si_bridges": 40, "oxygens_on_one_Si": 17, "O_O_bonds": 0}, "structure_from_the_learned_potentials": {"cell_angstrom": [10.5, 10.5, 28.0], "elements": "O O O O Si O Si O O O O O Si O O Si Si Si O Si Si O O O Si O Si O O Si O O O Si O O O O O Si Si O O Si O O O O O Si Si O O O O O O Si Si O Si O O O Si Si O O Si O O Si O Hf Hf O O O O O O O O O O O O Hf O O Hf Hf O O O Hf Hf O O Hf O Hf Hf O Hf Hf Hf Hf O O Hf O Hf O O O O O O O O O O Hf O O O O Hf Hf Hf Hf O O O O Hf O Hf O O Hf O O O O O O O O Zr Zr O La La", "tags": "01001111001000010100011011110001001000001110110010001011111100011010110121211222221112211222122211121112112111222212111121112122211212222221211111111111111", "positions_angstrom": [[7.958, 3.794, 7.696], [6.085, 8.447, 10.082], [5.118, 6.359, 5.396], [9.864, 5.05, 6.145], [2.915, 9.602, 9.671], [0.956, 2.86, 9.904], [3.838, 4.995, 10.435], [6.389, 9.881, 12.342], [9.252, 0.925, 7.847], [0.346, 1.408, 5.714], [4.498, 3.988, 11.533], [6.62, 9.999, 7.71], [1.799, 3.466, 8.658], [5.679, 4.941, 7.485], [5.818, 0.955, 5.537], [9.089, 9.003, 15.548], [1.825, 1.175, 6.392], [6.371, 6.886, 10.408], [1.164, 7.209, 6.603], [4.845, 2.131, 6.088], [5.746, 4.946, 5.852], [6.419, 3.595, 9.766], [5.977, 1.783, 11.599], [1.703, 10.051, 6.397], [0.996, 1.354, 10.561], [5.076, 6.001, 10.05], [7.025, 5.518, 13.127], [6.976, 4.134, 12.3], [5.318, 7.782, 7.726], [0.31, 5.913, 7.177], [3.46, 8.271, 6.051], [1.079, 4.156, 15.478], [8.858, 8.914, 8.876], [5.643, 9.071, 8.659], [2.898, 8.615, 10.985], [2.117, 8.838, 8.476], [7.311, 4.863, 5.387], [4.976, 3.59, 5.336], [1.847, 2.175, 7.68], [2.095, 8.552, 6.878], [9.065, 7.372, 9.414], [9.57, 0.087, 15.248], [7.659, 0.407, 10.098], [9.296, 1.217, 6.218], [5.884, 5.775, 14.24], [3.225, 4.061, 9.254], [4.357, 10.012, 8.977], [9.771, 6.56, 8.202], [7.659, 6.526, 9.527], [6.4, 3.652, 8.169], [5.002, 7.804, 6.126], [8.697, 2.614, 5.642], [9.656, 7.379, 10.928], [8.28, 0.032, 5.668], [10.242, 0.414, 10.12], [8.347, 1.134, 12.547], [2.739, 5.957, 11.105], [8.971, 0.027, 9.196], [7.122, 0.628, 11.634], [3.895, 7.339, 13.127], [6.719, 10.214, 6.073], [3.318, 1.574, 5.814], [5.481, 2.404, 7.598], [0.997, 1.533, 12.144], [1.272, 2.991, 14.32], [8.514, 4.124, 6.2], [2.308, 0.533, 10.067], [6.064, 8.851, 5.448], [5.97, 3.343, 11.299], [6.763, 6.778, 12.028], [1.253, 4.799, 7.909], [2.71, 7.336, 12.001], [6.276, 2.476, 20.841], [8.731, 5.913, 18.524], [7.741, 2.473, 22.233], [9.831, 5.412, 16.86], [10.123, 4.22, 19.066], [1.023, 5.976, 20.844], [1.023, 9.48, 20.84], [1.026, 2.479, 20.85], [8.999, 9.489, 20.643], [3.787, 7.73, 22.599], [7.547, 0.797, 18.444], [7.483, 3.597, 15.764], [2.464, 4.328, 18.813], [6.593, 4.221, 22.663], [3.75, 9.49, 20.644], [0.578, 0.781, 16.794], [4.996, 4.292, 18.98], [3.785, 4.228, 22.61], [5.163, 7.724, 21.134], [7.745, 5.973, 22.232], [7.72, 8.942, 16.55], [1.348, 7.728, 22.652], [9.001, 2.477, 20.651], [5.157, 0.726, 21.133], [6.138, 4.373, 17.096], [9.891, 2.589, 16.926], [10.466, 9.512, 12.774], [10.407, 0.729, 21.135], [4.84, 9.0, 16.709], [10.074, 0.845, 13.367], [3.716, 9.437, 18.322], [6.598, 7.724, 22.659], [3.499, 6.052, 18.517], [8.566, 9.628, 18.597], [7.746, 9.477, 22.229], [3.712, 2.646, 18.424], [10.139, 0.779, 18.947], [4.425, 0.766, 18.847], [2.495, 5.976, 22.229], [6.272, 9.475, 20.844], [2.494, 2.477, 22.238], [9.033, 4.228, 22.607], [7.632, 7.794, 18.88], [1.341, 0.726, 22.662], [1.247, 1.457, 14.928], [4.809, 6.059, 16.915], [10.237, 7.422, 18.849], [7.595, 4.074, 18.542], [9.032, 0.725, 22.608], [2.467, 7.813, 18.716], [10.155, 3.052, 13.848], [6.226, 7.686, 17.391], [6.59, 0.726, 22.658], [2.005, 9.774, 17.193], [3.783, 0.729, 22.606], [1.345, 4.23, 22.664], [10.41, 7.729, 21.131], [8.732, 2.386, 18.599], [0.942, 7.859, 17.304], [10.409, 4.225, 21.138], [10.365, 7.905, 15.429], [9.0, 5.979, 20.647], [9.037, 7.73, 22.6], [3.753, 5.974, 20.647], [2.494, 9.48, 22.228], [3.75, 2.481, 20.652], [5.157, 4.222, 21.138], [1.371, 7.105, 12.902], [6.274, 5.972, 20.847], [0.946, 4.141, 17.505], [4.955, 7.739, 19.004], [4.533, 3.214, 16.687], [8.556, 5.663, 13.734], [2.578, 3.573, 13.617], [1.893, 2.189, 17.594], [10.009, 9.46, 17.237], [2.009, 6.067, 16.962], [8.316, 8.482, 14.136], [9.18, 4.314, 15.209], [9.945, 7.702, 12.909], [7.349, 6.081, 16.973], [5.913, 8.48, 13.842], [3.438, 5.37, 14.627]]}, "structure_after_r2SCAN": {"cell_angstrom": [10.5, 10.5, 28.0], "elements": "O O O O Si O Si O O O O O Si O O Si Si Si O Si Si O O O Si O Si O O Si O O O Si O O O O O Si Si O O Si O O O O O Si Si O O O O O O Si Si O Si O O O Si Si O O Si O O Si O Hf Hf O O O O O O O O O O O O Hf O O Hf Hf O O O Hf Hf O O Hf O Hf Hf O Hf Hf Hf Hf O O Hf O Hf O O O O O O O O O O Hf O O O O Hf Hf Hf Hf O O O O Hf O Hf O O Hf O O O O O O O O Zr Zr O La La", "tags": "01001111001000010100011011110001001000001110110010001011111100011010110121211222221112211222122211121112112111222212111121112122211212222221211111111111111", "positions_angstrom": [[7.958, 3.794, 7.696], [6.099, 8.45, 10.07], [5.118, 6.359, 5.396], [9.864, 5.05, 6.145], [2.912, 9.616, 9.65], [0.915, 2.883, 9.877], [3.823, 5.038, 10.369], [6.173, 9.945, 12.216], [9.252, 0.925, 7.847], [0.346, 1.408, 5.714], [4.552, 4.159, 11.541], [6.62, 9.999, 7.71], [1.799, 3.466, 8.658], [5.679, 4.941, 7.485], [5.818, 0.955, 5.537], [9.033, 9.094, 15.254], [1.825, 1.175, 6.392], [6.328, 6.87, 10.329], [1.164, 7.209, 6.603], [4.845, 2.131, 6.088], [5.746, 4.946, 5.852], [6.42, 3.666, 9.756], [5.832, 1.822, 11.474], [1.703, 10.051, 6.397], [0.978, 1.377, 10.501], [5.007, 6.057, 9.914], [7.043, 5.486, 13.033], [7.037, 4.065, 12.266], [5.318, 7.782, 7.726], [0.31, 5.913, 7.177], [3.46, 8.271, 6.051], [1.146, 4.084, 15.035], [8.858, 8.914, 8.876], [5.643, 9.071, 8.659], [2.886, 8.653, 10.972], [2.117, 8.838, 8.476], [7.311, 4.863, 5.387], [4.976, 3.59, 5.336], [1.847, 2.175, 7.68], [2.095, 8.552, 6.878], [9.023, 7.356, 9.375], [9.498, 0.177, 14.986], [7.571, 0.409, 10.021], [9.296, 1.217, 6.218], [5.949, 5.602, 14.218], [3.236, 4.012, 9.258], [4.357, 10.012, 8.977], [9.771, 6.56, 8.202], [7.613, 6.519, 9.444], [6.4, 3.652, 8.169], [5.002, 7.804, 6.126], [8.697, 2.614, 5.642], [9.621, 7.294, 10.866], [8.28, 0.032, 5.668], [10.15, 0.489, 10.17], [8.184, 1.141, 12.444], [2.675, 5.979, 10.984], [8.926, 0.033, 9.186], [6.964, 0.655, 11.526], [3.905, 7.253, 12.996], [6.719, 10.214, 6.073], [3.318, 1.574, 5.814], [5.481, 2.404, 7.598], [1.049, 1.554, 12.09], [1.258, 2.881, 13.828], [8.514, 4.124, 6.2], [2.259, 0.541, 9.987], [6.064, 8.851, 5.448], [5.958, 3.387, 11.268], [6.664, 6.701, 11.948], [1.253, 4.799, 7.909], [2.684, 7.332, 11.919], [6.314, 2.607, 20.416], [8.793, 6.022, 18.102], [7.779, 2.605, 21.809], [9.89, 5.47, 16.436], [10.167, 4.327, 18.646], [1.061, 6.108, 20.42], [1.062, 9.612, 20.416], [1.064, 2.611, 20.426], [9.037, 9.621, 20.219], [3.825, 7.861, 22.175], [7.553, 0.967, 18.067], [7.528, 3.584, 15.456], [2.501, 4.417, 18.426], [6.631, 4.353, 22.238], [3.788, 9.622, 20.22], [0.605, 0.859, 16.474], [5.045, 4.405, 18.529], [3.824, 4.359, 22.186], [5.201, 7.856, 20.71], [7.784, 6.104, 21.808], [7.705, 9.121, 16.272], [1.386, 7.86, 22.228], [9.04, 2.608, 20.227], [5.195, 0.858, 20.708], [6.176, 4.559, 16.589], [9.928, 2.696, 16.526], [10.395, 9.479, 12.538], [10.445, 0.86, 20.711], [4.896, 9.122, 16.31], [9.966, 0.782, 13.097], [3.75, 9.569, 17.895], [6.637, 7.855, 22.234], [3.527, 6.149, 18.112], [8.561, 9.796, 18.215], [7.784, 9.609, 21.805], [3.762, 2.783, 17.988], [10.148, 0.928, 18.536], [4.468, 0.901, 18.41], [2.534, 6.108, 21.805], [6.311, 9.607, 20.42], [2.532, 2.609, 21.814], [9.071, 4.359, 22.182], [7.69, 7.913, 18.535], [1.38, 0.858, 22.238], [1.22, 1.428, 14.611], [4.856, 6.258, 16.573], [10.323, 7.468, 18.446], [7.614, 4.237, 18.111], [9.071, 0.857, 22.184], [2.518, 7.918, 18.283], [10.112, 3.025, 13.482], [6.268, 7.806, 17.075], [6.628, 0.858, 22.234], [2.044, 9.866, 16.778], [3.822, 0.86, 22.182], [1.383, 4.362, 22.24], [10.449, 7.86, 20.707], [8.731, 2.556, 18.179], [0.989, 7.945, 16.912], [10.448, 4.357, 20.714], [10.301, 7.994, 15.106], [9.038, 6.11, 20.223], [9.076, 7.862, 22.176], [3.791, 6.105, 20.222], [2.533, 9.612, 21.804], [3.789, 2.612, 20.228], [5.196, 4.354, 20.714], [1.362, 7.114, 12.83], [6.312, 6.103, 20.423], [1.007, 4.224, 17.079], [4.977, 7.901, 18.624], [4.455, 3.493, 16.195], [8.595, 5.717, 13.536], [2.579, 3.463, 13.16], [1.944, 2.266, 17.221], [10.053, 9.526, 16.933], [2.032, 6.114, 16.564], [8.226, 8.537, 13.898], [9.255, 4.241, 14.887], [9.916, 7.645, 12.814], [7.411, 6.247, 16.572], [5.78, 8.541, 13.728], [3.464, 5.137, 14.316]]}, "run_times": ["melt and quench of 2 cells with the learned potential PET-MAD, 64 runs (155 atoms): 3,767 to 5,596 s each on 4 vCPUs (AMD EPYC, Intel Xeon).", "r²SCAN relaxation, 128 runs (155 atoms): 109 to 782 s each on 16 vCPUs (AMD EPYC, Intel Xeon).", "HSE06 single point, 3 runs (155 atoms): 532 to 714 s each on 16 vCPUs (AMD EPYC, Intel Xeon)."]}